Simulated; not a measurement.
{"formula": "LiAgPuO4", "space_group": "Imma", "property": "relaxed structure and formation energy", "method": {"name": "r²SCAN+U (U = 1 eV on Pu)", "program": "dft", "known_error": "On 18 oxides and halides of Np and Pu in our tests, each left out of the fit of its elements' energies, it missed measured formation enthalpies by 0.04 eV per atom on average, but, partly against estimated enthalpies, it put some halides 0.05 to 0.27 too low."}, "notes": ["A learned potential took the relaxation's first steps, and DFT finished it. No distortion of lower symmetry was looked for, except any that an order of spins or orbitals brings, so the crystal may be unstable against one.", "The values with spin–orbit coupling rest on a further run, with no atom moved and the spins started along c. All the others leave it out.", "The hull is built from a list of measured and predicted phases of these elements, in the same method. Most of those were relaxed by a learned potential and then loosely by DFT, which in a few left the potential's cell as it was.", "The energies of the metals with a U, and of O₂, F₂ and Cl₂, each have a shift that is fitted to measured formation enthalpies.", "The density takes Pu's mass number as 244.", "A label such as O1 counts that element's sites, in the structure's order.", "The formation energy is relative to bcc Li, fcc Ag, Pu's fitted energy and O₂'s fitted energy.", "Our list of phases has no other structure of this formula, so none was compared.", "The moments on plutonium are the spins alone, without the orbital moment, which opposes the spin and is usually as large or larger. The real moments on plutonium, and their order, may be quite different, or they may vanish.", "Plutonium has no stable isotope, so this crystal is radioactive.", "The formation energy isn't corrected for spin–orbit coupling.", "In our tests on NpO₂ and PuO₂, the gap in r²SCAN+U was 0.9 to 1.4 eV too narrow (against the measured gaps in McCleskey et al., J. Appl. Phys. 113, 013515, 2013).", "r²SCAN+U can choose the wrong magnetic order, or give one to a crystal that really has none."], "caution": "Some of these results are doubtful; see the notes after them.", "structure": {"cell": {"a": 6.798, "b": 7.039, "c": 7.973}, "sites": [["Li", "4c", 0.25, 0.25, 0.25], ["Ag", "4e", 0, 0.25, 0.5731], ["Pu", "4a", 0, 0, 0], ["O", "8h", 0, 0.0278, 0.231], ["O", "8i", 0.1973, 0.25, 0.0023]], "relaxed_in": "r²SCAN+U (U = 1 eV on Pu)", "before_relaxation": {"source": "a calculated one from the Alexandria database", "space_group": "Imma", "cell": {"a": 6.811, "b": 6.982, "c": 8.295}, "sites": [["Li", "4c", 0.25, 0.25, 0.25], ["Ag", "4e", 0, 0.25, 0.586], ["Pu", "4a", 0, 0, 0], ["O", "8h", 0, 0.025, 0.2277], ["O", "8i", 0.1972, 0.25, 0.0026]]}}, "values": {"formation_energy_eV_per_atom": -2.028, "energy_above_hull_meV_per_atom": 81, "band_gap_eV": 0.76, "gap_is_direct": false, "least_direct_gap_eV": 0.81, "density_g_per_cm3": 7.36, "volume_Å3_per_atom": 13.63, "magnetic_order": "ferromagnetic", "kind_of_order_is_decided_in_this_method": false, "net_moment_μB_per_formula_unit": 2.0, "band_gap_with_spin_orbit_eV": 0.81, "dimensions_of_bonding": 3, "is_polar": false, "nearest_neighbours_Å": {"Pu–O": 1.85, "Li–O": 2.01, "Ag–O": 2.14}, "neighbours": {"Li": "6 O (2 at 2.01 and 4 at 2.31 Å, the nearest two 180° apart) [LiO₆ octahedron, uneven bonds, angles 79 to 101°]", "Ag": "4 O (2 at 2.14 and 2 at 2.50 Å, the nearest two 147° apart) [AgO₄, with angles of 100, 103 and 147°]", "Pu": "6 O (2 at 1.85 and 4 at 2.21 Å, the nearest two 180° apart) [PuO₆ octahedron, uneven bonds, angles 75 to 105°]", "O1": "1 Pu at 1.85 Å, 2 Li at 2.31 Å and 1 Ag at 2.50 Å", "O2": "1 Li at 2.01 Å, 1 Ag at 2.14 Å and 2 Pu at 2.21 Å"}, "shortest_distances_of_other_pairs_Å": {"Li–Ag": 3.09, "Li–Pu": 3.16, "Li–Li": 3.4, "Pu–Pu": 3.52, "Ag–Ag": 3.71, "Ag–Pu": 3.83}, "lowest_mixture_of_other_formulas": [{"formula": "PuO2", "space_group": "Fm-3m", "share_of_atoms": 0.343, "formation_energy_eV_per_atom": -3.613, "structure_is_from": "the Materials Project"}, {"formula": "Li5PuO6", "space_group": "C2/m", "share_of_atoms": 0.343, "formation_energy_eV_per_atom": -2.348, "structure_is_from": "Alexandria"}, {"formula": "AgO", "space_group": "P2_1/c", "share_of_atoms": 0.286, "formation_energy_eV_per_atom": -0.23, "structure_is_from": "the Materials Project"}, {"formula": "O2", "share_of_atoms": 0.029}], "energy_above_that_mixture_meV_per_atom": 81}, "notes_on_the_results": {"notes": ["Another state ties with parallel spins, which are shown by convention.", "Through its 6 O, Li shares edges with 2 Li and 4 Pu, and corners with 6 Ag. Through its 4 O, Ag shares corners with 6 Li and 6 Pu. Through its 6 O, Pu shares edges with 4 Li and 2 Pu, and corners with 6 Ag.", "The magnetic order is undecided, since the lowest states are too close to rank with confidence.", "The gap depends on the order: in r²SCAN+U and on the same k-points, another state, with opposed spins and no net moment, has a gap that is 0.09 eV wider.", "Occupations of the f shells' natural orbitals, out of 1 for each spin, with U = 1 eV on Pu: Pu, majority 0.99, 0.97, 0.62, 0.33, 0.32, 0.22, 0.17 and minority 0.48, 0.23, 0.22, 0.15, 0.11, 0.06, 0.01. These 5f orbitals are found without spin–orbit coupling, which would mix them, so the real states are combinations of them.", "The electrons with a U may settle in several states, and this is the lowest that a search found in this cell. The orbitals with a U have less symmetry than the starting structure, and the atoms were free to follow.", "The band gap is indirect, from a point near k = (0.06, 0, 0.65) to a point near k = (0, 0.25, 0). Both edges of the gap belong to the majority spin. The least direct gap within one spin lies at a point near k = (0.09, 0, 0.61). Here k is in the reciprocal axes of the conventional cell."]}, "run_times": {"relaxation_and_ground_state": ["The learned potential PET-OMat, first guess at the structure, which DFT may not use (14 atoms): 8 s on 4 vCPUs (AMD EPYC).", "r²SCAN+U single point, 14 runs (14 atoms): from 21 s (3×3×3 k-mesh, spin-polarised, light settings) to 88 s (4×4×4 k-mesh, spin-polarised) on 4 vCPUs (Intel Xeon), summing to 13 min.", "r²SCAN+U single point, 11 runs (spin-polarised): from 21 s (14 atoms, 128 k-points, light settings) to 4.0 min (28 atoms, 64 k-points, light settings) on 16 vCPUs (Intel Xeon), summing to 15 min.", "r²SCAN+U search for the lowest filling of the orbitals, 2 runs (14 atoms, 16 k-points, spin-polarised, light settings): 22 s to 4.3 min each on 4 vCPUs (Intel Xeon).", "r²SCAN+U relaxation, 4 runs (spin-polarised): from 57 s (14 atoms, 192 k-points, 2 steps) to 4.0 min (14 atoms, 108 k-points, 11 steps) on 16 vCPUs (Intel Xeon), summing to 8.8 min.", "r²SCAN+U single point with band energies, 4 runs (14 atoms, spin-polarised): from 25 s (192 k-points, bands at 35 k-points) to 71 s (192 k-points, bands at 191 k-points) on 16 vCPUs, summing to 2.7 min.", "r²SCAN+U+SOC single point with band energies (14 atoms, 4×4×4 k-mesh, bands at 20 k-points): 2.2 min on 16 vCPUs (Intel Xeon).", "Together these used 8.9 vCPU-hours."]}}